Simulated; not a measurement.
{"material": "YCu₂ on ZnO(000-1)", "family": "contacts to zinc oxide and gallium oxide", "design": {"semiconductor": "ZnO", "face": "(000-1)", "contact": "YCu2"}, "name": "YCu₂ on ZnO(000-1)", "semiconductor": "ZnO", "semiconductor_face": "(000-1)", "contact": "YCu2", "contact_structure": "relaxed from COD 2310298", "contact_space_group": "Imma", "spin": "none, so any magnetic order is left out", "terminating_element": null, "segregated_element": null, "method": "Periodic cells of alternating semiconductor and contact, each with two interfaces and its own orientation of the contact, which takes the strain. The learned potential PET-MAD chose each cell's endings and arrangement. Our DFT code then relaxed all but the semiconductor's middle in r²SCAN (PAW, 480 eV). A barrier joins r²SCAN's Fermi level to the bulk's HSE06 band edges through the electrostatic potential in that middle, with spin–orbit coupling in the valence edge. It is the named face's, and the interface energy is the mean of that face's and the opposite one's. The interface energy is against the bulk semiconductor and the strained contact, whose strain energy is the learned potential's, at the chemical potentials given, which are in the middle of any range that is left free, and against the pure element for any added atoms. That with no reservoir has each cell at the potentials that favour it least, of those that the two crystals allow. A relaxation has settled once its forces are under 0.12 eV/Å and the next step promises under 0.03 eV, or once they are under 0.35 eV/Å and two steps have gained under 0.03 eV.", "check_against_measurements": {"summary": "This method failed its comparison with measurements on such contacts. Against published electron barriers of 28 contacts on ZnO and β-Ga₂O₃, it was 0.57 eV off (root mean square), and 0.28 eV too low on average. The difference between two contacts was 0.75 eV off, which is worse than the 0.25 eV of predicting none, as it makes barriers vary with the metal far more than measured ones do. Compounds and interface energies are unchecked. That comparison came before the search was made to favour stoichiometric faces, and a rerun of most of its cases was still worse than predicting none. The calculated gaps of ZnO and β-Ga₂O₃ are only 2.50 and 4.19 eV, against a measured 3.35 (as quoted in Allen's thesis, University of Canterbury, 2008) and 4.88 (as quoted by Mock et al., Physical Review B 96, 245205, 2017), so hole barriers are probably too low. So these values are this method's, and aren't known to be a real contact's.", "properties": {}}, "notes": ["on this polar face the barrier is rough, as the potential's slope in the semiconductor's middle is followed in a straight line to the face", "every interface is clean and at 0 K; the search lets the outer 3 to 4 Å of each crystal mix, which for a reactive metal can take up most or all of the contact, as that may be only 11 Å thick", "the search is short and can miss the lowest arrangement, and the barriers have no image lowering or band bending", "the k-mesh is shifted to leave out the zone's centre, so states at a band's very edge aren't sampled; a negative barrier means that the Fermi level lies in the band, and its size is rough", "VASP supplied the band edges' small steps from the k-mesh to the true extrema, and the spin–orbit shift", "in choosing the cells, any more or less O than a stoichiometric face has was priced at whichever end of the semiconductor's range of chemical potentials favours it least", "the search could add or remove outer atoms, so the element that meets the contact needn't be the one that usually ends this face"], "caution": "Some of these results are doubtful; see the notes after them.", "electron_barrier_eV": -0.4, "hole_barrier_eV": 2.9, "hse06_band_gap_eV": 2.5, "interface_energy_J_per_m2": -2.82, "interface_energy_with_no_reservoir_J_per_m2": -1.9, "values_are": "means over the cells", "cells_without_a_result": 0, "barrier_standard_error_eV": 0.27, "barrier_standard_error_is": "from the 0.27 eV by which such a contact's cells usually scatter", "chemical_potentials_against_the_elements_eV": {"Zn": -1.64, "O": -1.64, "Y": -0.39, "Cu": -0.19}, "cells": [{"contact_face": "(112)", "contact_strains_percent": [6.2, 3.4], "area_angstrom2": 45.4, "formula": "Cu20O45Y15Zn43", "electron_barrier_eV": -0.4, "hole_barrier_eV": 2.9, "interface_energy_J_per_m2": -2.82, "rough_electron_barrier_at_the_opposite_face_eV": -0.33, "depth_of_the_deepest_atom_whose_bonding_differs_from_the_bulks_angstrom": 5.2, "k_mesh": [6, 4, 1], "largest_force_eV_per_angstrom": 0.098, "relaxation_settled": true, "thickest_mixed_layer_angstrom": 3.6, "contact_atoms": 35, "contact_atoms_over_3.6_angstrom_from_the_semiconductors": 12, "structure_from_the_learned_potential": {"lattice_angstrom": [[4.858, 2.805, 0.0], [-6.478, 5.61, 0.0], [-1.658, 4.539, 38.87]], "species": ["Y", "Cu", "Cu", "Cu", "Cu", "Cu", "Zn", "Zn", "Y", "Zn", "O", "O", "Y", "O", "O", "O", "Y", "Y", "O", "O", "Zn", "O", "O", "O", "Zn", "Zn", "Zn", "Zn", "Zn", "Zn", "Zn", "Zn", "Zn", "O", "O", "O", "O", "O", "Zn", "Zn", "Zn", "Zn", "Zn", "O", "O", "O", "O", "O", "Zn", "Zn", "Zn", "Zn", "Zn", "O", "O", "O", "O", "O", "Zn", "Zn", "Zn", "Zn", "Zn", "O", "O", "O", "O", "O", "Zn", "Zn", "Zn", "Zn", "Zn", "O", "O", "O", "O", "O", "Zn", "Zn", "Zn", "Zn", "Zn", "O", "O", "O", "O", "O", "Zn", "Zn", "Zn", "Zn", "Y", "O", "O", "O", "O", "Cu", "Y", "Y", "Zn", "O", "Cu", "Y", "Cu", "Cu", "Y", "Cu", "Cu", "Y", "Cu", "Cu", "Y", "Cu", "Cu", "Y", "Cu", "Cu", "Y", "Cu", "Cu", "Y", "Cu"], "cartesian_positions_angstrom": [[-4.116, 3.552, -16.147], [2.551, 3.234, -15.89], [4.844, 2.293, -15.796], [3.003, 0.861, -14.984], [0.7, 3.927, -14.548], [0.719, 1.568, -14.917], [-1.568, 4.936, -14.405], [-1.694, 2.22, -14.092], [-5.768, 4.957, -12.925], [2.287, 2.469, -13.126], [-1.44, 5.594, -12.522], [2.81, 5.027, -12.14], [0.626, 4.957, -11.82], [-4.234, 4.238, -11.592], [1.332, 1.224, -11.788], [3.831, 2.45, -11.708], [-3.102, 5.961, -11.109], [-0.531, 1.68, -10.794], [0.143, 3.675, -10.176], [-2.77, 5.821, -8.996], [0.107, 3.88, -8.25], [-1.568, 2.856, -7.612], [1.686, 2.806, -7.542], [0.06, 5.788, -7.613], [-3.128, 4.128, -7.778], [-1.498, 6.964, -7.955], [2.206, 0.895, -7.677], [3.5, 3.639, -7.7], [-3.264, 5.6, -5.632], [-1.598, 2.842, -5.54], [0.001, 5.632, -5.57], [0.03, -0.05, -5.583], [1.589, 2.802, -5.5], [1.572, 0.941, -4.882], [-3.228, 3.731, -4.914], [-1.627, 6.525, -4.909], [3.265, 3.741, -4.991], [0.004, 3.777, -4.939], [1.619, 0.935, -2.929], [-3.239, 3.74, -2.929], [-1.619, 6.545, -2.929], [3.239, 3.74, -2.929], [0.0, 3.74, -2.929], [-3.239, 5.61, -2.296], [-1.619, 2.805, -2.296], [0.0, 5.61, -2.296], [0.0, 0.0, -2.296], [1.619, 2.805, -2.296], [-3.239, 5.61, -0.316], [-1.619, 2.805, -0.316], [0.0, 5.61, -0.316], [0.0, 0.0, -0.316], [1.619, 2.805, -0.316], [1.619, 0.935, 0.316], [-3.239, 3.74, 0.316], [-1.619, 6.545, 0.316], [3.239, 3.74, 0.316], [0.0, 3.74, 0.316], [1.619, 0.935, 2.296], [-3.239, 3.74, 2.296], [-1.619, 6.545, 2.296], [3.239, 3.74, 2.296], [0.0, 3.74, 2.296], [-3.239, 5.61, 2.929], [-1.619, 2.805, 2.929], [0.0, 5.61, 2.929], [0.0, 0.0, 2.929], [1.619, 2.805, 2.929], [-3.237, 5.604, 4.881], [-1.614, 2.82, 4.897], [0.007, 5.593, 4.895], [0.006, -0.014, 4.907], [1.59, 2.806, 4.879], [1.635, 0.942, 5.539], [-3.242, 3.744, 5.562], [-1.616, 6.519, 5.547], [3.22, 3.738, 5.492], [-0.002, 3.74, 5.606], [3.149, 3.724, 7.424], [-4.79, 6.594, 7.481], [-3.258, 3.75, 7.508], [-1.606, 6.47, 7.496], [-0.004, 3.734, 7.578], [-6.481, 5.615, 7.905], [-1.639, 2.762, 8.139], [0.011, 5.626, 8.247], [1.611, 2.797, 8.292], [-3.243, 5.604, 8.285], [-0.009, 0.156, 9.753], [-1.899, 2.581, 10.053], [0.276, 5.52, 10.231], [1.656, 3.035, 10.301], [-3.204, 5.51, 10.523], [-1.329, 4.464, 10.695], [3.34, 2.039, 10.79], [-5.205, 4.735, 10.901], [-0.016, 1.826, 10.889], [1.828, 4.783, 12.227], [4.618, 2.726, 12.48], [-0.511, 3.457, 12.466], [-3.635, 3.954, 13.465], [-0.073, 1.689, 13.801], [-2.218, 5.77, 14.122], [1.79, 1.623, 14.945], [0.081, 5.011, 14.817], [-1.84, 7.802, 15.474], [-1.819, 2.14, 15.277], [-4.336, 4.492, 15.715], [0.631, 3.557, 16.717], [-1.742, 5.4, 16.999], [3.023, 2.804, 17.267], [-3.666, 3.149, 17.654], [-5.477, 5.913, 18.121], [-1.232, 2.48, 18.098], [-2.901, 7.002, 19.198], [1.351, 3.611, 19.477], [-0.498, 6.217, 19.594], [-0.604, 1.442, 20.254], [-2.52, 4.106, 20.326], [-4.71, 6.148, 20.854], [0.127, 5.307, 21.775], [-2.231, 7.441, 21.888], [-2.177, 1.737, 22.098]]}, "structure_relaxed_in_r2scan": {"lattice_angstrom": [[4.858, 2.805, 0.0], [-6.478, 5.61, 0.0], [-1.634, 4.546, 38.846]], "species": ["Y", "Cu", "Cu", "Cu", "Cu", "Cu", "Zn", "Zn", "Y", "Zn", "O", "O", "Y", "O", "O", "O", "Y", "Y", "O", "O", "Zn", "O", "O", "O", "Zn", "Zn", "Zn", "Zn", "Zn", "Zn", "Zn", "Zn", "Zn", "O", "O", "O", "O", "O", "Zn", "Zn", "Zn", "Zn", "Zn", "O", "O", "O", "O", "O", "Zn", "Zn", "Zn", "Zn", "Zn", "O", "O", "O", "O", "O", "Zn", "Zn", "Zn", "Zn", "Zn", "O", "O", "O", "O", "O", "Zn", "Zn", "Zn", "Zn", "Zn", "O", "O", "O", "O", "O", "Zn", "Zn", "Zn", "Zn", "Zn", "O", "O", "O", "O", "O", "Zn", "Zn", "Zn", "Zn", "Y", "O", "O", "O", "O", "Cu", "Y", "Y", "Zn", "O", "Cu", "Y", "Cu", "Cu", "Y", "Cu", "Cu", "Y", "Cu", "Cu", "Y", "Cu", "Cu", "Y", "Cu", "Cu", "Y", "Cu", "Cu", "Y", "Cu"], "cartesian_positions_angstrom": [[-4.131, 3.555, -16.119], [2.565, 3.269, -15.864], [4.84, 2.3, -15.794], [3.016, 0.844, -15.008], [0.697, 3.922, -14.545], [0.746, 1.549, -14.922], [-1.598, 4.905, -14.407], [-1.709, 2.261, -14.102], [-5.718, 4.933, -12.922], [2.316, 2.44, -13.165], [-1.41, 5.588, -12.512], [2.812, 5.03, -12.134], [0.64, 4.959, -11.793], [-4.222, 4.239, -11.522], [1.365, 1.216, -11.806], [3.841, 2.445, -11.764], [-3.071, 5.967, -11.093], [-0.507, 1.653, -10.824], [0.14, 3.649, -10.173], [-2.712, 5.858, -8.964], [0.11, 3.864, -8.258], [-1.572, 2.869, -7.587], [1.698, 2.782, -7.535], [0.086, 5.773, -7.614], [-3.119, 4.135, -7.803], [-1.445, 7.055, -7.978], [2.125, 0.841, -7.714], [3.494, 3.648, -7.763], [-3.294, 5.598, -5.608], [-1.603, 2.846, -5.547], [-0.002, 5.632, -5.594], [0.001, -0.049, -5.562], [1.598, 2.81, -5.521], [1.561, 0.944, -4.882], [-3.238, 3.733, -4.904], [-1.646, 6.511, -4.919], [3.254, 3.754, -4.959], [0.006, 3.778, -4.932], [1.619, 0.935, -2.929], [-3.239, 3.74, -2.929], [-1.619, 6.545, -2.929], [3.239, 3.74, -2.929], [0.0, 3.74, -2.929], [-3.239, 5.61, -2.296], [-1.619, 2.805, -2.296], [0.0, 5.61, -2.296], [0.0, 0.0, -2.296], [1.619, 2.805, -2.296], [-3.239, 5.61, -0.316], [-1.619, 2.805, -0.316], [0.0, 5.61, -0.316], [0.0, 0.0, -0.316], [1.619, 2.805, -0.316], [1.619, 0.935, 0.316], [-3.239, 3.74, 0.316], [-1.619, 6.545, 0.316], [3.239, 3.74, 0.316], [0.0, 3.74, 0.316], [1.619, 0.935, 2.296], [-3.239, 3.74, 2.296], [-1.619, 6.545, 2.296], [3.239, 3.74, 2.296], [0.0, 3.74, 2.296], [-3.239, 5.61, 2.929], [-1.619, 2.805, 2.929], [0.0, 5.61, 2.929], [0.0, 0.0, 2.929], [1.619, 2.805, 2.929], [-3.237, 5.606, 4.887], [-1.612, 2.824, 4.904], [0.009, 5.591, 4.903], [0.006, -0.011, 4.916], [1.588, 2.809, 4.884], [1.637, 0.946, 5.541], [-3.243, 3.745, 5.564], [-1.615, 6.52, 5.546], [3.218, 3.741, 5.489], [-0.001, 3.739, 5.614], [3.137, 3.734, 7.428], [-4.792, 6.602, 7.493], [-3.26, 3.75, 7.519], [-1.606, 6.472, 7.506], [-0.006, 3.737, 7.606], [-6.487, 5.623, 7.89], [-1.644, 2.764, 8.147], [0.01, 5.627, 8.246], [1.611, 2.804, 8.305], [-3.242, 5.608, 8.28], [-0.038, 0.164, 9.742], [-1.926, 2.588, 10.071], [0.264, 5.564, 10.258], [1.636, 3.012, 10.35], [-3.219, 5.506, 10.525], [-1.323, 4.483, 10.682], [3.329, 2.03, 10.751], [-5.239, 4.762, 10.871], [-0.059, 1.835, 10.87], [1.827, 4.776, 12.218], [4.584, 2.736, 12.47], [-0.516, 3.473, 12.452], [-3.651, 3.94, 13.449], [-0.073, 1.691, 13.79], [-2.195, 5.735, 14.124], [1.805, 1.635, 14.885], [0.102, 4.975, 14.852], [-1.835, 7.815, 15.456], [-1.77, 2.151, 15.275], [-4.335, 4.463, 15.713], [0.627, 3.52, 16.769], [-1.77, 5.399, 16.97], [3.029, 2.75, 17.266], [-3.673, 3.128, 17.644], [-5.477, 5.939, 18.095], [-1.252, 2.472, 18.107], [-2.893, 6.972, 19.203], [1.389, 3.608, 19.495], [-0.478, 6.202, 19.563], [-0.584, 1.44, 20.239], [-2.49, 4.112, 20.282], [-4.693, 6.146, 20.843], [0.147, 5.326, 21.746], [-2.216, 7.457, 21.877], [-2.151, 1.759, 22.056]]}}], "notes_on_the_results": {"notes": ["in cell 1 one or more of the contact's atoms have at least four O neighbours, as in their oxide, which the mixed layer's thickness can miss; the barrier is that of this reacted interface", "at electron barriers under 0.37 eV the Fermi level is inside r²SCAN's own conduction band, whose electrons may hold the barrier up", "in its cell the two crystals have mixed, so the interface isn't abrupt: the barrier there is that of the mixed layer found, and not of the contact's own crystal and face, and the interface energy includes the heat of that reaction, as far as this thin cell and short search let it go", "the search could add or remove atoms at the chemical potentials given, as if from a reservoir, and the interface energy includes what that gained; had the two crystals been their only source, with pure elements left over, the same cells would give −1.90 J/m², or less if those elements reacted in turn"]}, "run_times": ["structure search with the learned potential PET-MAD, 3 runs (117 to 172 atoms): 414 to 819 s each on 16 vCPUs (AMD EPYC, Intel Xeon).", "r²SCAN relaxation in our DFT code (123 atoms): 360 s on 16 vCPUs (Intel Xeon).", "r²SCAN single point in our DFT code (123 atoms): 789 s on 16 vCPUs (AMD EPYC)."]}